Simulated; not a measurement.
{"formula": "Sc8BiSb2", "space_group": "C2/m", "property": "magnetic ground state among collinear orders", "method": {"name": "r²SCAN", "program": "dft", "known_error": "On metals with no moment on V to Ni or in an f shell in our tests, it told rightly whether a magnet has a net moment or is an antiferromagnet in 4 of 7, gave moments to 7 of 18 that have no magnetic order, and made weak magnets' moments several times too large. Its competing phases and elements may have used any of our builds. Put on one zero, their energies agreed within 0.13 meV per atom in nine of ten, but about one magnetic run in fifty ended in another state."}, "notes": ["The moments are spins alone, and a site's is that within a sphere whose radius is about 0.4 of its atom's shortest bond.", "A label such as Sc1 counts that element's sites, in the structure's order.", "The values with spin–orbit coupling rest on a further run, with no atom moved and the spins started along c. All the others leave it out."], "caution": "Some of these results are doubtful; see the notes after them.", "structure": {"cell": {"a": 16.595, "b": 4.377, "c": 7.722, "beta": 112.58}, "sites": [["Sc", "4i", 0.0889, 0, 0.4653], ["Sc", "4i", 0.1797, 0, 0.9175], ["Sc", "4i", 0.3434, 0, 0.7663], ["Sc", "4i", 0.4549, 0, 0.2471], ["Bi", "2a", 0, 0, 0], ["Sb", "4i", 0.2892, 0, 0.3301]], "relaxed_in": "r²SCAN", "starting_structure": "a calculated one from the Alexandria database"}, "values": {"magnetic_order": "antiferromagnetic", "kind_of_order_is_decided_in_this_method": true, "net_moment_μB_per_formula_unit": 0.0, "site_moments_μB": {"Sc1": [0.23, -0.23], "Sc2": [0.32, -0.32], "Sc3": [0.41, -0.41], "Sc4": [0.38, -0.38], "Bi": [0.06, -0.06]}, "with_spin_orbit": {"sizes_of_spin_moments_μB": {"Sc": {"from": 0.23, "to": 0.4}}}, "without_it_on_the_same_k_points": {"sizes_of_spin_moments_μB": {"Sc": {"from": 0.23, "to": 0.4}}}, "list_of_orders": [{"order": "the ground state's order (spins opposed in none of the Sc2–Sc2 pairs at 3.07 Å, all of the Sc1–Sc1 pairs at 3.19 Å, all of the Sc4–Sc4 pairs at 3.53 Å and none of the Sc2–Sc2 pairs at 6.64 Å)", "energy_meV_per_magnetic_atom": -3.1}, {"order": "spins opposed in half of the Sc2–Sc2 pairs at 3.07 Å, all of the Sc1–Sc1 pairs at 3.19 Å and none of the Sc2–Sc2 pairs at 6.64 Å (0.3 μB on only half of the Sc)", "energy_meV_per_magnetic_atom": -2.0}, {"order": "spins opposed in half of the Sc2–Sc2 pairs at 3.07 Å, none of the Sc1–Sc1 pairs at 3.19 Å and none of the Sc2–Sc2 pairs at 6.64 Å (0.3 μB on only half of the Sc)", "energy_meV_per_magnetic_atom": -1.0}, {"order": "parallel spins (0.3 μB on only 1/4 of the Sc)", "energy_meV_per_magnetic_atom": 0}]}, "ground_state": {"method": "r²SCAN", "program": "dft", "energy_above_hull_meV_per_atom": 113}, "notes_on_the_results": {"notes": ["By their coarse meshes of k-points, the list's energies can be several meV off.", "Spins are parallel out to 3.11 Å, and opposed in all of the Sc1–Sc1 pairs at 3.19 Å and in all of the Sc1–Sc2 pairs at 3.23 Å. DFT often gives a metal weak moments that the real one lacks, so this one's may not be real.", "This is the lowest state found from 13 collinear starts. The list's distances and energies, per Sc, are from rougher runs with fewer k-points, on the structure relaxed from parallel spins. With the two compared states relaxed and with the full k-points, this state lies 6.4 meV per Sc below parallel spins. The list leaves out further states, from −0.7 up."]}}